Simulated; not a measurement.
{"property": "migration barrier of a dopant or an impurity", "host": "Ge", "host_structure": "diamond-cubic", "guest": "Ta", "defect": "interstitial Ta", "charge": 2, "unpaired_electrons": 3, "choice_of_charge": "A rough first look in r²SCAN tried the charges +2, +1 and 0. This one was taken as the lowest of those over part of the gap. It needn't be the stable one at a given Fermi level.", "definition": "The highest point of the lowest path that was found on which the guest can travel without end in at least one direction, counted from the defect's lowest form (a form is a relaxed local minimum), at a fixed charge and spin. As for diffusion in equilibrium, the path needn't pass through that form, though a guest that starts there has to get out of it first. The guest may take a host atom's site while that atom stays beside it (within 3.3 Å for the lowest form, unless the path has a lower one, and about 4.7 Å on the way, or 0.3 Å more in the larger cell). It leaves out the energy to form the defect, and any trapping at others.", "method": "Plane-wave PAW DFT in our DFT code, on the host's r²SCAN lattice, with the supercell fixed and all atoms free. Forms were relaxed from many starts and joined by climbing-image elastic bands, in r²SCAN at 420 eV, in 64 sites with 2×2×2 k-points. The search then went on from its low forms and hops in 216 sites with one mean-value k-point. In all it took 66 relaxations and 20 bands in r²SCAN. r²SCAN's barrier is from single points on the deciding structures, at 520 eV with 2×2×2 k-points. HSE06's adds to each of those the change from r²SCAN to HSE06 in the 64-site cell, where both relaxed the forms and the bands. HSE06 had no search of its own. The number of unpaired electrons was held, and a path on which it changes could be lower. A charged cell has a uniform background, and no correction, which would nearly cancel in a barrier. There is no zero-point, thermal, spin–orbit or added dispersion term.", "known_errors": "Against measured barriers of interstitials, r²SCAN missed 13 in covalent semiconductors, mostly silicon, by 0.11 eV on average (at worst 0.75 too low); 5 of H, Li and He in TiO₂, SnO₂ and In₂O₃ by 0.42 eV on average (at worst 1.15 too low); and 10 loosely measured ones, most in nitrides, by 0.43 eV on average (at worst 1.15 too low). HSE06 did about as well. None was of a halogen or in HfO₂, ZrO₂ or Al₂O₃, and a measured barrier can include trapping or be along a harder direction. The search can miss a lower form or path. A second one, with other random starts and twice the effort, moved 3 of 97 barriers by over 0.1 eV. VASP, on the same structures, came within 0.02 eV of 18 r²SCAN barriers of closed-shell defects in hosts with a gap, on average, and 0.11 at worst.", "migration_barrier_eV": {"r2SCAN": 1.34, "HSE06": 1.42}, "r2SCAN_barrier_is_for_travel": "in all three dimensions", "directions": {"about": "These are r²SCAN's as relaxed, and those by extent count from form A. Directions and planes are in the conventional cell, and stand for their equivalents, which together may span more dimensions than one path does. All but the lowest had a lighter search, and so are upper bounds.", "r2SCAN_barriers_by_extent_of_travel_eV": {"in all three dimensions": 1.31}}, "path": {"about": "Structures and energies here are r²SCAN's as relaxed, before the final single points, and energies count from form A. A letter stands for all of a form's copies by symmetry, and a hop may be taken either way. Up to five of the lowest forms are listed, with those on the path. Other atoms than those named may lie well off their sites.", "forms": {"A": {"r2SCAN_energy_eV": 0.0, "is": "Ta between the sites. Nearest to the guest are 4 Ge at 2.59 Å and 6 Ge at 2.91 Å."}}, "hops": [{"hop": 1, "between": ["A", "A"], "largest_moves": "Ta by 2.5 Å", "r2SCAN_energies_along_it_eV": [0.0, 0.46, 1.12, 1.31, 0.41, 0.0], "is_the_highest": true, "its_moments_or_occupations_change_on_the_way": true}], "a_sequence_of_hops_that_repeats": [1], "at_the_highest_saddle": "Nearest to the guest are 6 Ge at 2.57 Å."}, "other_spins_with_energies_over_this_lowest_form": [{"unpaired_electrons": 1, "lowest_form_eV": {"r2SCAN": 0.18}, "top_of_its_path_eV": {"r2SCAN": 1.51}}], "r2SCAN_as_relaxed_by_sites_in_the_supercell_eV": {"64": 1.4, "216": 1.31, "64, for the larger cell's form and saddle": 1.4}, "structures": {"about": "The cells are the host's r²SCAN ones. The atoms are those within 4.5 Å of the guest, in Å from it, as r²SCAN relaxed them. The saddle needn't lie beside the lowest form.", "space_group": "Fd-3m (227)", "conventional_cell_ang": [[5.675, 0.0, 0.0], [0.0, 5.675, 0.0], [0.0, 0.0, 5.675]], "supercell_ang": [[0.0, -17.025, 0.0], [-17.025, 0.0, 0.0], [0.0, 0.0, -17.025]], "lowest_form": ["Ta 0.00 0.00 0.00", "Ge 1.49 1.49 1.49", "Ge 1.49 -1.50 -1.49", "Ge -1.49 -1.50 1.50", "Ge -1.50 1.50 -1.50", "Ge 0.00 0.00 -2.91", "Ge -2.91 0.00 0.00", "Ge 0.00 2.91 0.00", "Ge 2.91 0.00 0.00", "Ge 0.00 -2.91 0.00", "Ge 0.00 0.00 2.91"], "highest_saddle": ["Ta 0.00 0.00 0.00", "Ge -0.72 -2.36 -0.72", "Ge 0.72 -0.72 -2.36", "Ge 2.36 0.72 -0.72", "Ge 0.72 2.36 0.72", "Ge -2.36 -0.72 0.73", "Ge -0.73 0.72 2.36", "Ge -2.12 2.12 -2.11", "Ge 2.12 -2.12 2.12", "Ge -0.75 0.75 -3.64", "Ge 3.64 -0.75 0.75", "Ge -3.64 0.75 -0.75", "Ge 0.75 -3.64 0.75", "Ge -0.75 3.64 -0.75", "Ge 0.75 -0.75 3.64"]}, "warnings_in_any_run_including_those_set_aside": {"cutoff_below_recommended": "The cutoff of 420 eV is below the recommended 500 eV.", "changed_orbitals": "An atom's p, d or f electrons moved to other orbitals or atoms between two SCF runs.", "changed_spin": "The magnetic moment of an atom or the cell changed by 0.3 Bohr magnetons between two SCF runs.", "neb_electronic_states": "The barrier may be based on energies from two different electronic states.", "lost_moment": "An atom or the cell lost its initial magnetic moment.", "neb_end_point": "The last end point has a residual force of 0.195 eV/Å, so the barrier from this end point is underestimated."}, "run_times": ["a first look at one charge, with several r²SCAN relaxations side by side, in our DFT code (65 atoms): 1,257 s on 16 vCPUs (AMD EPYC).", "a stretch of the search, which is many r²SCAN relaxations and elastic bands, in our DFT code, 5 runs (65 to 217 atoms): 659 to 9,438 s each on 32 vCPUs (AMD EPYC, Intel Xeon).", "r²SCAN single point, in our DFT code, 6 runs (65 atoms): 55 to 151 s each on 16 vCPUs (AMD EPYC).", "r²SCAN single point, at the higher cutoff and on the finer mesh, in our DFT code, 4 runs (217 atoms): 671 to 1,137 s each on 32 vCPUs (AMD EPYC).", "relaxations in r²SCAN and then in HSE06, in our DFT code, 2 runs (65 atoms): 887 to 948 s each on 16 vCPUs (AMD EPYC).", "elastic bands in r²SCAN and then in HSE06, with their ends' relaxations, in our DFT code, 4 runs (65 atoms): 2,509 to 5,864 s each on 32 vCPUs (AMD EPYC, Intel Xeon).", "HSE06 single point, in our DFT code (65 atoms): 623 s on 16 vCPUs (AMD EPYC).", "relaxations in r²SCAN and then in HSE06, in our DFT code (65 atoms): 1,464 s on 32 vCPUs (AMD EPYC)."]}